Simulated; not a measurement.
{"formula": "La2Ni4InSi3", "space_group": "P-4m2", "property": "optical response and colour of a metal", "method": {"name": "r²SCAN", "program": "dft", "known_error": "In our tests on 21 metals, its reflectance near 633 nm missed the measured one by 4 percentage points in the median, but by 19 to 28 in copper, TiN and AuAl₂, and in an earlier test by 38 in VN."}, "notes": ["The spectrum is that of independent particles, without local fields or spin–orbit coupling. The free electrons' damping isn't calculated, but taken as 0.1 eV. The transitions between bands are smeared by 0.1 eV, and their lifetimes, which would smooth peaks and dips, are left out.", "A reflectance is a flat surface's at normal incidence, and the colour is that of its mirror reflection in daylight. They and ε are means over polarisations. The film is free-standing and has that mean ε, and the sunlight is AM1.5G. The sphere is far smaller than the wavelength, and a value for a range is a mean over photon energy.", "r²SCAN misplaces the f levels of La, so the transitions from or to them are unreliable.", "The lowest plasmon is taken as the first energy at which ε₁ rises through zero with an ε₂ under 2, or under 5 if that zero is sharp. The strongest peak of energy loss can lie far higher. Over 8 eV ε₁ often grazes zero, so the plasmon can be many eV wide, and another zero could have counted. Its energy hasn't been tested against measurement."], "structure": {"cell": {"a": 4.167, "c": 9.844}, "sites": [["La", "2g", 0, 0.5, 0.2385], ["Ni", "1a", 0, 0, 0], ["Ni", "1b", 0.5, 0.5, 0], ["Ni", "2g", 0, 0.5, 0.6457], ["In", "1c", 0.5, 0.5, 0.5], ["Si", "1d", 0, 0, 0.5], ["Si", "2g", 0, 0.5, 0.8844]], "relaxed_in": "r²SCAN", "starting_structure": "a guess, made by putting other elements into a known structure and scaling its cell"}, "values": {"unscreened_plasma_energy_of_free_electrons_eV": 4.09, "least_unscreened_plasma_energy_over_polarisations_eV": 3.16, "polarisation_of_plasmon_and_onset": "across c", "lowest_plasmon_eV": 14.38, "interband_onset_eV": null, "reflectance_percent": {"450 nm": 41, "550 nm": 48, "633 nm": 50, "650 nm": 51}, "permittivity_at_633_nm": {"ε1": -1.2, "ε2": 14}, "interband_ε2": {"0.5 eV": 77, "0.75 eV": 34, "1 eV": 21, "1.25 eV": 16, "1.5 eV": 15, "2 eV": 13, "3 eV": 11, "5 eV": 9.0}, "plasmonic_quality_−ε1/ε2_at_633_nm": 0.09, "colour_CIELAB": {"L*": 74, "a*": -1, "b*": 7, "C*": 7}, "sunlight_absorbed_by_an_opaque_piece_percent": 43, "daylight_through_a_10_nm_film_percent": 33, "width_of_hyperbolic_range_eV": 0.0, "absorption_of_a_small_sphere_in_water_um2_per_um3": {"400 to 700 nm": 20, "700 to 1350 nm": 7.8}, "mean_interband_ε2_from_800_to_2500_nm": 27}, "ground_state": {"method": "r²SCAN", "program": "dft", "energy_above_hull_meV_per_atom": 70, "magnetic_order": "none"}, "notes_on_the_results": {"notes": ["The free electrons' plasma energy is 4.09 eV (4.5 across c and 3.2 along c). The plasmon is given for light polarised across c, where the crystal conducts best. That polarisation's ε₁ first rises through zero at 2.75 eV, but with an ε₂ of 9.6 that is too damped to count as a plasmon. The lowest zero that is sharp, or has little loss, is the plasmon at 14.38 eV.", "Up to 8 eV, the mean ε₂ of the transitions between bands has a local peak of 10 at 4.5 eV. For light polarised across c, the ε₂ of the transitions between bands is already over 1 at 0.3 eV, the lowest energy that is looked at, so no onset is given. A clear window, in which it stays under 1 just above the plasmon, is looked for only where the plasmon lies under 5 eV.", "At 633 nm, depending on the polarisation, it reflects 51% across c and 47% along c, a contrast of 4 points.", "The absorption of a small sphere of it in water has no strong, clear peak between 0.5 and 5 eV, but rises to 53 μm² per μm³ by 5 eV. The sphere's plasmon needs ε₁ near −3.5 and a small ε₂.", "From 4.70 eV to 5.36 eV, ε₁ is negative for one polarisation and positive for another, and that is the widest of several such stretches. But to count as hyperbolic it has to be larger in size than ε₂ in both, and no such range is 0.05 eV wide. Within that stretch it comes nearest at 5.08 eV, where ε is −1.0 + 8.4i across c and 1.1 + 9.4i along c."]}, "run_times": {"this_property": ["r²SCAN single point with independent-particle optics (10 atoms, 384 k-points, 192-point k-mesh for the optics, 158 bands, k·p interpolation between the k-points): 2.0 min on 4 vCPUs (AMD EPYC)."]}}